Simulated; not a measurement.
{"formula": "TaCr2Si6", "space_group": "C222", "property": "plasma frequency and Fermi velocity", "method": {"name": "r²SCAN", "program": "The DFT code and BoltzTraP2 26.3.1", "known_error": "In our tests on 28 metals, its plasma frequencies missed the measured ones by 13% in the median and were mostly too high, most of all in the magnets Fe and FeSn, at 1.7 and 2.6 times the measured."}, "notes": ["BoltzTraP2 interpolated the bands from 1105 irreducible k-points. The sums over the Fermi surface are at 300 K, without spin–orbit coupling. The plasma frequency is Drude's, unscreened. All electrons are taken to have one mean free path λ, which isn't calculated. Correlations that make electrons heavier are left out.", "These are the figures of the magnetic order that is given, and can change much with that order.", "The remaining notes are on the crystal's structure and ground state.", "r²SCAN puts the magnetic metals Cr, Fe and Co too low in energy beside many of their compounds, so one that has been made can seem unstable, most of all where that element is among its competing phases.", "r²SCAN can give a metal moments that are too large, or that the real one lacks, and can choose the wrong order."], "caution": "Some of these results are doubtful; see the notes after them.", "values": {"plasma_frequency_eV": 1.14, "rms_fermi_velocity_1e5_m_per_s": 2.33, "resistivity_times_mean_free_path_1e-16_ohm_m2": 98.8, "lowest_plasma_frequency_eV": 0.57, "highest_plasma_frequency_eV": 1.66, "resistivity_times_mean_free_path_along_best_axis_1e-16_ohm_m2": 52.8, "resistivity_times_mean_free_path_along_worst_axis_1e-16_ohm_m2": 285}, "structure": {"cell": {"a": 4.575, "b": 7.818, "c": 6.391}, "sites": [["Ta", "2a", 0, 0, 0], ["Cr", "4k", 0.25, 0.25, 0.6617], ["Si", "4g", 0, 0.3348, 0], ["Si", "8l", 0.2396, 0.4163, 0.3401]], "relaxed_in": "r²SCAN", "starting_structure": "a guess, made by putting other elements into a known structure and scaling its cell"}, "ground_state": {"method": "r²SCAN", "program": "dft", "energy_above_hull_meV_per_atom": 89, "magnetic_order": "antiferromagnetic", "kind_of_order_is_decided_in_this_method": false}, "notes_on_the_results": {"notes": ["The plasma frequency is 1.66 eV along c, 0.91 along b and 0.57 along a, with a root mean square of 1.14. On their own k-mesh, these sums have 0.12 states per eV and atom at the Fermi level.", "The resistivity times λ is 52.8 × 10⁻¹⁶ Ω m² along c, 126 along b and 285 along a, with a harmonic mean of 98.8.", "In this method it has few carriers, whose number rests on a slight overlap of the bands, so these figures are only rough.", "The remaining notes are on the crystal's structure and ground state.", "The magnetic order is undecided, since the lowest states are too close to rank with confidence."]}, "run_times": {"this_property": ["r²SCAN single point with band energies, 8 runs (18 atoms, 384 k-points, spin-polarised): from 37 s (bands at 65 k-points) to 95 s (bands at 553 k-points) on 16 vCPUs (AMD EPYC), summing to 10 min.", "BoltzTraP2, band interpolation and Boltzmann transport, 4 runs (18 atoms, 10 bands): from 3 s (65 irreducible k-points) to 13 s (1,105 irreducible k-points) on 4 vCPUs (AMD EPYC), summing to 25 s.", "Together these used 2.7 vCPU-hours."]}}